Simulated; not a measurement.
{"formula": "C15H11FN2O3S", "space_group": "P-1", "property": "orbital make-up of the electronic states", "method": {"name": "r²SCAN+rVV10, with Löwdin's projections of the states", "program": "our DFT code", "known_error": "In our tests on 61 crystals, our DFT code and VASP agreed within 0.05 eV on a centre and 1 point on a share nine times in ten, but another choice of orbitals often changes a share by 10 to 60% of itself, and typically moves a centre by 0.1 eV, or by 0.3 for an early metal's d and 0.7 for a metal's p."}, "notes": ["Our DFT code projects the states on free atoms' orbitals, made orthogonal by Löwdin's method, and our own script averages over energy, so counts and shares are approximate.", "A shell's centre is the mean energy of the middle 80% of its filled states, over all its element's atoms, and its marks are the means around their 10% and 90% points. Its count includes its share of the bonds, so a formally empty shell has one too.", "Energies are from the valence-band top, and states are counted down to −12 eV. A shell may have gaps between its marks, so its centre is a mean and needn't be a level. Weight in a distant band can pull a mark far out, and the centre too.", "The shares of the highest filled and the lowest empty state are means over any states that are degenerate with them. Those within 0.3 eV can differ, since a flatter band nearby can outweigh that state.", "The rest of the states lies in shells that aren't named, such as most elements' outer s, or in no orbital, as between the atoms.", "The remaining notes are on the crystal's structure and ground state.", "In a crystal of molecules, the gap in r²SCAN+rVV10 was typically 35 to 45% narrower than by G₀W₀ in our tests."], "caution": "Some of these results are doubtful; see the notes after them.", "values": {"filled_shells": {"C 2p": {"electrons_per_atom": 2.7, "centre_eV": -5.32, "lower_mark_eV": -10.1, "upper_mark_eV": -1.5}, "H 1s": {"electrons_per_atom": 0.7, "centre_eV": -6.47, "lower_mark_eV": -10.3, "upper_mark_eV": -3.8}, "O 2p": {"electrons_per_atom": 4.6, "centre_eV": -4.65, "lower_mark_eV": -8.4, "upper_mark_eV": -2.8}, "N 2p": {"electrons_per_atom": 3.9, "centre_eV": -4.54, "lower_mark_eV": -9.6, "upper_mark_eV": -0.4}, "S 3p": {"electrons_per_atom": 1.4, "centre_eV": -7.91, "lower_mark_eV": -11.1, "upper_mark_eV": -4.6}, "F 2p": {"electrons_per_atom": 5.2, "centre_eV": -6.42, "lower_mark_eV": -9.5, "upper_mark_eV": -3.5}}, "shares_within_0.3_eV_of_the_valence_band_top_percent": {"C 2p": 49, "N 2p": 47, "O 2p": 2, "the rest": 2}, "shares_within_0.3_eV_of_the_conduction_band_bottom_percent": {"C 2p": 80, "N 2p": 6, "O 2p": 4, "S 3p": 3, "F 2p": 1, "the rest": 6}, "shares_of_the_highest_filled_state_percent": {"C 2p": 54, "N 2p": 42, "O 2p": 2, "the rest": 2}, "shares_of_the_lowest_empty_state_percent": {"C 2p": 83, "N 2p": 7, "S 3p": 2, "O 2p": 2, "F 2p": 1, "the rest": 5}}, "structure": {"cell": {"a": 7.589, "b": 8.01, "c": 11.313, "alpha": 86.56, "beta": 77.49, "gamma": 79.48}, "sites": [["C", "2i", 0.0005, 0.1601, 0.3585], ["C", "2i", 0.0698, 0.8605, 0.2991], ["C", "2i", 0.0932, 0.1228, 0.7387], ["C", "2i", 0.1198, 0.9995, 0.3458], ["C", "2i", 0.1656, 0.8294, 0.6812], ["C", "2i", 0.1972, 0.2792, 0.4436], ["C", "2i", 0.2119, 0.9657, 0.7286], ["C", "2i", 0.2888, 0.9879, 0.383], ["C", "2i", 0.2945, 0.3049, 0.1011], ["C", "2i", 0.3283, 0.1254, 0.4296], ["C", "2i", 0.323, 0.72, 0.9663], ["C", "2i", 0.397, 0.2187, -0.0006], ["C", "2i", 0.3863, 0.3804, 0.1707], ["C", "2i", 0.4239, 0.6331, 0.8634], ["C", "2i", 0.4145, 0.7956, 0.0361], ["H", "2i", 0.132, 0.23, 0.774], ["H", "2i", 0.1388, 0.5154, 0.5225], ["H", "2i", 0.1619, 0.7391, 0.2949], ["H", "2i", 0.1469, 0.316, 0.1233], ["H", "2i", 0.1757, 0.7272, 0.9917], ["H", "2i", 0.3423, 0.9515, 0.7555], ["H", "2i", 0.3475, 0.3936, 0.5306], ["H", "2i", 0.3116, 0.4506, 0.2502], ["H", "2i", 0.342, 0.8643, 0.1168], ["H", "2i", 0.3845, 0.8683, 0.3723], ["H", "2i", 0.4569, 0.1223, 0.4573], ["O", "2i", 0.1311, 0.5261, 0.8374], ["O", "2i", 0.2944, 0.6782, 0.661], ["O", "2i", 0.4319, 0.3985, 0.7111], ["N", "2i", 0.0389, 0.296, 0.4078], ["N", "2i", 0.2388, 0.4141, 0.4906], ["S", "2i", 0.3112, 0.5418, 0.7712], ["F", "2i", 0.3085, 0.1468, 0.9311]], "relaxed_in": "r²SCAN+rVV10", "starting_structure": "a measured one from the Crystallography Open Database"}, "ground_state": {"method": "r²SCAN+rVV10", "program": "our DFT code", "energy_above_hull_meV_per_atom": 273, "magnetic_order": "none"}, "notes_on_the_results": {"notes": ["What a shell has below the lowest energy that is counted, as in the 2s bands of N, O and F, is left out, so its count can be short. That limit may run through a band here, so the marks and centres of C 2p, H 1s and S 3p may depend on it.", "The remaining notes are on the crystal's structure and ground state.", "Its volume ends 7% smaller than in the measured structure from which it began. The calculation leaves out thermal and zero-point expansion."]}, "run_times": {"this_property": ["Our DFT code, r²SCAN+rVV10 single point with density of states (66 atoms, 48 k-points, 280-point k-mesh for the density of states): 9.2 min on 16 vCPUs (Intel Xeon)."]}}